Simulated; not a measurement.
{"formula": "La2NiO4", "space_group": "I4/mmm", "property": "lattice thermal conductivity", "of": {"temperature_K": 300}, "method": {"name": "harmonic phonons by finite displacements in r²SCAN+U", "program": "Our DFT code for the forces and phonopy 4.13 for the interpolation, with our own scripts for the force constants and sums", "known_error": "In our tests of r²SCAN, 11 of 136 crystals with a measured structure had an imaginary mode, and in 7 crystals whose lowest mode was at 20i to 73i cm⁻¹, VASP's lay within 9 cm⁻¹ of it."}, "notes": ["Its magnetic state has less symmetry than its space group, as has any distortion that comes with it, which can split modes, and where it makes two kinds of one named point, the softer is listed.", "Wavevectors q are in the reciprocal axes of the conventional cell.", "The remaining notes are on the crystal's structure and ground state.", "A measured crystal that otherwise matches it is reported with a distortion to a lower symmetry, which the calculated one lacks.", "A real form can lie above another if it is made at high pressure or temperature. DFT can also misrank two forms, as r²SCAN puts rutile above anatase, and hcp Co above bcc.", "In our tests on oxides of divalent Mn or Ni, the gap in r²SCAN with a U was mostly too narrow, by up to 1.8 eV.", "r²SCAN+U can choose the wrong magnetic order, or give one to a crystal that really has none."], "caution": "Some of these results are doubtful; see the notes after them.", "values": {"conductivity_W_per_m_K": null}, "structure": {"cell": {"a": 3.887, "c": 12.508}, "sites": [["La", "4e", 0, 0, 0.3637], ["Ni", "2a", 0, 0, 0], ["O", "4c", 0, 0.5, 0], ["O", "4e", 0, 0, 0.1775]], "relaxed_in": "r²SCAN+U (U = 2.4 eV on Ni)", "starting_structure": "a calculated one from the Materials Project"}, "ground_state": {"method": "r²SCAN+U", "program": "our DFT code", "energy_above_hull_meV_per_atom": 16, "magnetic_order": "antiferromagnetic"}, "notes_on_the_results": {"notes": ["No conductivity was calculated, since the Boltzmann equation needs every phonon to be real.", "There are imaginary modes at 3 of the 8 wavevectors that were calculated. The lowest calculated mode is 100i cm⁻¹ at q = (1/2, 1/2, 0). It has 83% of its kinetic energy on O and 17% on La, and moves the atoms mostly perpendicular to c. O moves furthest. So the crystal would distort at 0 K, unless zero-point motion prevents it. Heat can make such a structure stable, which harmonic phonons can't show.", "The remaining notes are on the crystal's structure and ground state.", "Another structure of this formula, a measured one (COD 1006044) in space group Cmce, lies 6 meV per atom below the crystal."]}, "run_times": {"this_property": ["Our DFT code, r²SCAN+U single point (14 atoms, 128 k-points, spin-polarised): 33 s on 4 vCPUs (AMD EPYC).", "Our DFT code, r²SCAN+U single point, 51 runs (spin-polarised): from 13 s (14 atoms, 128 k-points) to 1.9 min (28 atoms, 64 k-points) on 16 vCPUs (AMD EPYC), summing to 30 min.", "Our DFT code, PBEsol+U single point, 2 runs (14 atoms, spin-polarised): 12 s (75 k-points) and 24 s (200 k-points) on 4 vCPUs (AMD EPYC).", "Our DFT code, PBEsol+U relaxation (14 atoms, 75 k-points, spin-polarised, 6 steps): 9 s on 16 vCPUs (AMD EPYC).", "Our DFT code, PBEsol+U single point with band energies (14 atoms, 200 k-points, bands at 63 k-points, spin-polarised): 9 s on 16 vCPUs (AMD EPYC).", "Our DFT code, PBEsol+U single point with band energies (14 atoms, 200 k-points, bands at 8 k-points, spin-polarised): 23 s on 4 vCPUs (AMD EPYC).", "Our DFT code, PBEsol+U DFPT permittivity and Born charges with their ground state (14 atoms, 96 k-points, spin-polarised): 2.2 min on 16 vCPUs (AMD EPYC).", "phonopy, phonon spectrum and thermal properties from given force constants (7 atoms): 2 s on 4 vCPUs (AMD EPYC).", "phonopy, phonon density of states from given force constants (7 atoms): 1 s on 4 vCPUs (AMD EPYC).", "Together these used 8.7 vCPU-hours."]}}